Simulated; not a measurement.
{"series": "A molecule breaks one of a surface atom's bonds (the etchant: F₂; the proton's relay: none; the surface: Ge(110), with one H on each top Ge atom; the site: 1; the atom's end groups: F₂; the atom's bonds to the solid: 2; the earlier steps: 1 × HF; the kind of bond: one to the solid)", "what_changes": "the bond", "about": "These values are gathered from the members' own records, and the series may have further members that aren't given here. A pair of members is compared in the methods that have both. The methods disagree on it if two put it in opposite orders, each by more than any stated margin, and it's otherwise too close to tell if one is within that margin. Signs are counted likewise. A percentage is null where the mean size is within the margin. Agreement between methods doesn't show that they're right.", "quantities": [{"quantity": "the reaction energy, in eV", "methods_and_checks": [{"for": ["to *Ge (a back bond)"], "about": "Plane-wave PAW DFT on slabs in VASP 6.6.1, with no zero-point terms. A learned potential proposed the structures, r²SCAN+rVV10 converged them, and any other method is a single point on those. Where 17 saddles from the same search were set against experiments, mostly for small molecules on silicon and metals, r²SCAN+rVV10's energy from the gas was off by 0.38 eV on average (70% of their mean size), and too low in 16. Against seven measured activation energies of eliminations from silanes, halodisilanes and germanes in the gas, r²SCAN+rVV10 with zero-point terms was off by 0.18 eV on average (8%), and missed our mark on the changes between like reactions (0.28 eV off, or about 100% of their mean size). On those molecules ωB97M-V (7%) and CCSD(T) (5%) met our marks. The highest step of one atom's removal didn't predict the measured activation energies of eight whole etches of Si and SiO₂, and missed our mark. Three of those, all by halogens or their atoms, had a stage for which no path to a stable product was found, and the other five were off by 0.8 eV on average (about 80%). These checks, and any counts of repeated searches, are from calculations in our DFT code, another code. The quickest 26 of 28 steps that were searched afresh in both codes had the same sort of outcome, though in one a search found only a part of the path. Their r²SCAN+rVV10 barriers and other energies differed by a mean 0.018 eV (under 2%), and by at most 0.05 eV but for two reaction energies (0.13 and 0.28 eV), whose searches probably found different products. The other 2 weren't compared. RPBE has no dispersion term, so can put a state that dispersion binds, as it does a large adsorbed molecule, far too high. The methods' agreement is therefore also counted without it."}, {"for": ["to *GeH (a chain bond)"], "about": "Plane-wave PAW DFT on slabs in VASP 6.6.1, with no zero-point terms. A learned potential proposed the structures, r²SCAN+rVV10 converged them, and any other method is a single point on those. Where 17 saddles from the same search were set against experiments, mostly for small molecules on silicon and metals, r²SCAN+rVV10's energy from the gas was off by 0.38 eV on average (70% of their mean size), and too low in 16. Against seven measured activation energies of eliminations from silanes, halodisilanes and germanes in the gas, r²SCAN+rVV10 with zero-point terms was off by 0.18 eV on average (8%), and missed our mark on the changes between like reactions (0.28 eV off, or about 100% of their mean size). On those molecules ωB97M-V (7%) and CCSD(T) (5%) met our marks. The highest step of one atom's removal didn't predict the measured activation energies of eight whole etches of Si and SiO₂, and missed our mark. Three of those, all by halogens or their atoms, had a stage for which no path to a stable product was found, and the other five were off by 0.8 eV on average (about 80%). These checks, and any counts of repeated searches, are from calculations in our DFT code, another code. The quickest 26 of 28 steps that were searched afresh in both codes had the same sort of outcome, though in one a search found only a part of the path. Their r²SCAN+rVV10 barriers and other energies differed by a mean 0.018 eV (under 2%), and by at most 0.05 eV but for two reaction energies (0.13 and 0.28 eV), whose searches probably found different products. The other 2 weren't compared. RPBE has no dispersion term, so can put a state that dispersion binds, as it does a large adsorbed molecule, far too high. The methods' agreement is therefore also counted without it. A value “on a cluster” is a hybrid's on the slab, corrected to the named method on a cluster that is cut from it, and so isn't independent of that hybrid's."}], "members": [{"member": "to *Ge (a back bond)", "note": "Its own record lists a doubt. A search for the etchant's first reaction there has a record of its own. Earlier steps pressed their atoms into a tight place, and the value includes the relief of any strain there. In the surface after the step F88 lies 2.8 Å under Ge49, where it may not get directly from the gas.", "r²SCAN+rVV10": -6.58, "HSE06-D3(BJ)": -6.41, "rev-vdW-DF2": -6.29, "RPBE": -6.26}, {"member": "to *GeH (a chain bond)", "note": "Its own record lists a doubt. Earlier steps pressed their atoms into a tight place, and the value includes the relief of any strain there. It's to the lowest product found. The path's own is -5.92 eV in r²SCAN+rVV10.", "r²SCAN+rVV10": -6.23, "HSE06-D3(BJ)": -5.96, "rev-vdW-DF2": -5.81, "RPBE": -5.06}], "agreement": {"margin": 0.03, "all methods but RPBE": {"on_each_member's_sign": {"agree": 2, "disagree": 0}, "on_each_pair's_order": {"agree": 1, "disagree": 0}}, "all methods": {"on_each_member's_sign": {"agree": 2, "disagree": 0}, "on_each_pair's_order": {"agree": 1, "disagree": 0}}, "HSE06-D3(BJ) against r²SCAN+rVV10": {"on_each_member's_sign": {"agree": 2, "disagree": 0}, "on_each_pair's_order": {"agree": 1, "disagree": 0}, "mean_difference": 0.22, "mean_absolute_difference_as_percent_of_the_mean_size": 3.4, "mean_absolute_difference_in_changes_between_members_as_percent_of_their_mean_size": 28.6}, "rev-vdW-DF2 against r²SCAN+rVV10": {"on_each_member's_sign": {"agree": 2, "disagree": 0}, "on_each_pair's_order": {"agree": 1, "disagree": 0}, "mean_difference": 0.355, "mean_absolute_difference_as_percent_of_the_mean_size": 5.5, "mean_absolute_difference_in_changes_between_members_as_percent_of_their_mean_size": 37.1}, "RPBE against r²SCAN+rVV10": {"on_each_member's_sign": {"agree": 2, "disagree": 0}, "on_each_pair's_order": {"agree": 1, "disagree": 0}, "mean_difference": 0.745, "mean_absolute_difference_as_percent_of_the_mean_size": 11.6, "mean_absolute_difference_in_changes_between_members_as_percent_of_their_mean_size": 242.9}}}]}